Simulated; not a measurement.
{"formula": "KLiNp2Br8", "space_group": "P-1", "property": "Mössbauer parameters", "of": {"nucleus": "237Np"}, "method": {"name": "r²SCAN", "program": "dft", "known_error": "In our tests its isomer shifts missed 6 measured ones by 6 mm/s on average, of a range of 92."}, "notes": ["The parameters are for atoms at rest. They are calculated with harder PAW data than usual. Velocities are for the γ ray of 59.54 keV. They are calculated without the U, on the structure and in the magnetic order that r²SCAN+U gave. The coupling is eQVzz, for the ground level's tabulated quadrupole moment Q of +3886 mb (Stone, IAEA, INDC(NDS)-0833, 2021).", "The isomer shift is against NpAl₂, from the density at the nucleus by a straight line that is fitted to the measured shifts of 6 sites. So few sites, of which only one is in a metal, make the known error itself unsure. The one of Np(VI) was missed by 16 mm/s when it was left out of the fit. We haven't compared this nucleus's calculated couplings with measured ones.", "Spin–orbit coupling is left out, which can move the gradients at and beside Np. In our tests it moved some heavy elements' by next to nothing, and Bi's in Bi₂Se₃ by over half.", "The gradients are those of the magnetic state, whose order, uneven filling of the orbitals or slight distortion can give a site a gradient or an asymmetry that the structure's symmetry forbids.", "The remaining notes are on the crystal's structure and ground state.", "The ground state's moments on neptunium are the spins alone, without the orbital moments that spin–orbit coupling brings. The real moments on neptunium, and their order, may be quite different, or they may vanish.", "With spin–orbit coupling a gap in r²SCAN+U is usually too narrow, so it needn't be nearer the real one than the gap without.", "r²SCAN+U can choose the wrong magnetic order, or give one to a crystal that really has none."], "caution": "The crystal's structure or ground state is in some doubt; see the notes after the results.", "values": {"sites": {"Np": {"isomer_shift_mm_per_s": 30, "quadrupole_coupling_mm_per_s": null}}}, "structure": {"cell": {"a": 6.775, "b": 7.088, "c": 8.939, "alpha": 90.49, "beta": 90.76, "gamma": 94.46}, "sites": [["K", "1a", 0, 0, 0], ["Li", "1b", 0, 0, 0.5], ["Np", "2i", 0.4994, 0.4992, 0.2583], ["Br", "2i", 0.2358, 0.1659, 0.287], ["Br", "2i", 0.2394, 0.1639, 0.721], ["Br", "2i", 0.2682, 0.6562, 0.4989], ["Br", "2i", 0.2789, 0.6401, 0.9987]], "relaxed_in": "r²SCAN+U (U = 1 eV on Np)", "starting_structure": "a calculated one from the Alexandria database"}, "ground_state": {"method": "r²SCAN+U", "program": "dft", "energy_above_hull_meV_per_atom": 68, "magnetic_order": "ferromagnetic", "kind_of_order_is_decided_in_this_method": false}, "notes_on_the_results": {"notes": ["At Np the calculation gives a quadrupole coupling eQVzz of +38.94 mm/s, from Vzz = +19.9 at 87° to its shortest bond (to Br) and η = 0.79, with Vzz in 10²¹ V/m².", "No quadrupole coupling is given as a value, since the f shell may be partly filled, and this calculation can't be relied on for which of its orbitals are filled.", "No hyperfine field is given, since at Np it usually comes mostly from the 5f electrons' orbital moment, which needs spin–orbit coupling.", "The remaining notes are on the crystal's structure and ground state.", "The magnetic order is undecided, since the lowest states are too close to rank with confidence.", "The electrons with a U may settle in several states, and this is the lowest that a search found in this cell. An order of f orbitals can distort a crystal far more here than it really does."]}, "run_times": {"this_property": ["r²SCAN single point (12 atoms, 24 k-points, spin-polarised): 63 s on 4 vCPUs (Intel Xeon).", "r²SCAN single point (12 atoms, 96 k-points, spin-polarised): 50 s on 16 vCPUs (Intel Xeon).", "r²SCAN single point with electric field gradients (12 atoms, 96 k-points, spin-polarised, 800 eV cutoff): 3.0 min on 16 vCPUs (Intel Xeon).", "Together these used 65 vCPU-minutes."]}}